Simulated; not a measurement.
{"formula": "ZnScCrO4", "space_group": "Imma", "property": "altermagnetism and spin splitting", "method": {"name": "r²SCAN+U (U = 1 eV on Cr)", "program": "dft", "known_error": "Its classing of a given order agreed with a second analysis for all 137 antiferromagnets in our tests, so it is as sure as the calculated order and structure."}, "notes": ["The remaining notes are on the crystal's structure and ground state.", "In our tests on oxides, the gap in r²SCAN with a U missed measured ones by 0.5 eV on average, and was about as often too wide as too narrow.", "r²SCAN+U can choose the wrong magnetic order, or give one to a crystal that really has none."], "values": {"is_altermagnet": false, "largest_spin_moment_within_a_sphere_μB": 2.43, "best_other_order_less_best_altermagnet_meV_per_magnetic_atom": -2.6}, "structure": {"cell": {"a": 5.943, "b": 6.125, "c": 8.505}, "sites": [["Zn", "4e", 0, 0.25, 0.6229], ["Sc", "4a", 0, 0, 0], ["Cr", "4c", 0.25, 0.25, 0.25], ["O", "8h", 0, 0.0257, 0.2467], ["O", "8i", 0.2356, 0.25, 0.0149]], "relaxed_in": "r²SCAN+U (U = 1 eV on Cr)", "starting_structure": "a calculated one from the Alexandria database"}, "ground_state": {"method": "r²SCAN+U", "program": "dft", "energy_above_hull_meV_per_atom": 35, "magnetic_order": "antiferromagnetic"}, "notes_on_the_results": {"notes": ["In the calculated order, spins are opposed in all of the Cr–Cr pairs at 2.97 Å. The real crystal's pattern can be another.", "It isn't an altermagnet, since a translation takes one spin's atoms to the other's, which makes the two spins' bands the same at every k-point. Of the orders that were searched, the best altermagnet lies 2.6 meV per Cr higher. That compares the best order of each sort on the structure and k-points of the search's rougher runs, and so leaves out what each gains by relaxing."]}}